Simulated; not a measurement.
{"formula": "ScCoP", "space_group": "Pnma", "property": "electric field gradients and quadrupole couplings", "method": {"name": "r²SCAN", "program": "dft", "known_error": "In our tests on 74 crystals, none a known magnet or with a U, 83 quadrupole couplings lay typically 10% from the measured ones, but small ones can be far off, and in four salts with nearly degenerate d orbitals Fe's Mössbauer splittings were mostly 1.6 to 3 times too large."}, "notes": ["The gradients are for atoms at rest. Vzz is the tensor's principal value of largest size. A coupling is the size of eQVzz/h, for the isotope's tabulated quadrupole moment Q (Stone, IAEA, INDC(NDS)-0833, 2021).", "The gradients are those of the magnetic state, whose order, uneven filling of the orbitals or slight distortion can give a site a gradient or an asymmetry that the structure's symmetry forbids. Where it makes a site's atoms differ, the largest is given. An NQR line leaves out the hyperfine field of that order, which would split it.", "The remaining notes are on the crystal's structure and ground state.", "r²SCAN can give a metal moments that are too large, or that the real one lacks, and can choose the wrong order."], "caution": "Some of these results are doubtful; see the notes after them.", "structure": {"cell": {"a": 6.261, "b": 3.785, "c": 6.927}, "sites": [["Sc", "4c", 0.0107, 0.25, 0.1886], ["Co", "4c", 0.15, 0.25, 0.5618], ["P", "4c", 0.2817, 0.25, 0.8862]], "relaxed_in": "r²SCAN", "starting_structure": "a calculated one from the Materials Project"}, "values": {"sites": {"Sc": {"Vzz_1e21_V_per_m2": -1.31, "asymmetry": 0.51, "Vzz_axis": "towards a neighbouring Co", "isotope": "45Sc", "quadrupole_coupling_size_MHz": 6.96, "highest_NQR_line_MHz": 1.45}, "Co": {"Vzz_1e21_V_per_m2": 4.38, "asymmetry": 0.37, "isotope": "59Co", "quadrupole_coupling_size_MHz": 44.5, "highest_NQR_line_MHz": 9.4}, "P": {"Vzz_1e21_V_per_m2": 2.09, "asymmetry": 0.13}}}, "ground_state": {"method": "r²SCAN", "program": "dft", "energy_above_hull_meV_per_atom": 0, "magnetic_order": "ferromagnetic"}, "notes_on_the_results": {"notes": ["At Co and P, a coarser mesh of k-points may change the gradient by up to a quarter, or by 0.04 × 10²¹ V/m² where it is small.", "The remaining notes are on the crystal's structure and ground state.", "Learned potentials relaxed some other structures of this formula and put them higher, and DFT didn't calculate them, so one may still be lower."]}, "run_times": {"this_property": ["r²SCAN single point with electric field gradients, 2 runs (12 atoms, spin-polarised): 32 s (1,176 k-points) and 45 s (540 k-points) on 16 vCPUs (AMD EPYC)."]}}